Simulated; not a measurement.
{"subject": "Segregation of F as an interstitial to the coincidence interface of tetragonal MoSi2(110) with Si-terminated 3C-SiC(111)", "series": ["Guests as interstitials at the coincidence interface of tetragonal MoSi2(110) with Si-terminated 3C-SiC(111), in which the guest changes", "F as an interstitial at the interfaces of MoSi2 (C11b), in which the other material or the faces that meet changes"], "method": "Plane-wave PAW r²SCAN, at a cutoff of 570 eV, with no spin–orbit coupling, zero-point energy or entropy. The periodic cell has 144 sites and one guest for every 0.71 nm² of the interface, 9.0 Å from its images. Its size is fixed, and its second interface, whose atoms are held, is 13.5 Å away across the MoSi2. The learned potential PET-MAD proposed forms at the interface from 66 starts. r²SCAN relaxed 6 of those forms, mostly the likeliest to be lowest. The perfect crystal, in a cell of 81 sites, was searched likewise. The potential also started the guest on the host's sites, with that atom pushed into a hole or onto the face, and in further holes. Forms that DFT found lower from those are included. Throughout, the perfect crystal included, the guest is an added atom. It may prefer another sort of site, which isn't compared here. A guest beside a vacancy wasn't tried, and a large one may lie lower there. Nor was it tried on the sites of the SiC or inside that, where it may lie lower. Relaxations ran to 0.015 eV/Å, looser than the program's default, on 6 k-points with a Gaussian smearing of 0.25 eV. Each energy is a single point on 35 k-points, at a smearing of 0.15 eV, with a search for lower electronic states, extrapolated to no smearing. In those the program solves a few k-points and interpolates to the rest, which isn't its default, and the search's trials take a coarser mesh. The other cells' meshes are about as dense. The other methods are such single points on r²SCAN's lowest structures, scaled to their own volume of MoSi2: PBEsol (510 eV, lengths × 0.9978) and RPBE (510 eV, lengths × 1.0101). Neighbours are an element's atoms up to 1.25 times as far as its nearest. A segregation energy is a form's energy less that of the guest's lowest form in the perfect crystal, so a negative one means that the interface binds it. The perfect crystal's lowest form was also relaxed in r²SCAN in a cell of 432 sites. That changes its lowest energy by -0.17 eV in r²SCAN, -0.16 eV in PBEsol and -0.16 eV in RPBE, and the segregation energies count from there. Whether the guest would dissolve or precipitate isn't tested.", "known_errors": "In our tests on 6 cases at interfaces, twice the area moved the lowest segregation energy by 0.04 eV on average (8% of the mean size, and at most 0.11 eV), and the change in the work of separation by 0.07 eV on average (8% of the mean size, and at most 0.18 eV). Harder searches on other potentials found a form over 0.05 eV lower, in the bulk or at the interface, in none of 20 random cases, and on the faces in 4 of 20. None of those tests had a compound wire or SiO2. An added guest in a conducting compound has many forms. In MoSi2 and WSi2 a defect's energy can converge slowly with the cell's size. So a weak binding's sign may differ at a lower coverage. ", "lab_check": "Too few measurements could be compared to pass or fail our segregation energies at interfaces. Against the only one, a loosely measured enthalpy at Al's interface with Al₂O₃, r²SCAN bound the guest too weakly, by 57% of the measured size.", "clean_interface": {"method": "r²SCAN", "surface_cells_of_wire_and_partner": [4, 9], "angle_between_their_shortest_lattice_vectors_deg": 0.1, "wire_strain_percent": 0, "partner_principal_strains_percent": [-2.0, -2.3], "wire_thickness_A": 13.5, "partner_thickness_A": 10.5, "wire_atoms_in_a_full_layer": 12, "wire_atoms_added_at_the_interface": 0, "wires_outer_layers": [{"atoms": 12, "spacing_from_the_partners_first_layer_A": 2.42}], "pairs_across_the_interface": {"Mo-C": {"shortest_A": 3.04}, "Mo-Si": {"shortest_A": 2.52, "within_3.18_A": {"pairs_per_nm2": 9.9, "mean_A": 2.78}}, "Si-C": {"shortest_A": 3.09}, "Si-Si": {"shortest_A": 2.34, "within_2.66_A": {"pairs_per_nm2": 2.8, "mean_A": 2.4}}}, "work_of_separation_J_m2": 3.28, "work_of_parting_one_layer_within_the_wire_J_m2": 4.05, "found_by": "learned potentials' searches over translations and the number of the wire's formula units, with the lowest forms relaxed in r²SCAN. The orientation and termination were chosen, and the interface was kept sharp."}, "in_the_perfect_crystal": [{"form": "interstitial", "r²SCAN": {"nearest_site_of_the_clean_cell_A": 0.96, "guest_to_neighbours_A": {"Si": [1.57], "Mo": [1.97]}, "guest_Voronoi_volume_A3": 10.6, "largest_move_of_the_host_A": 0.62, "guest_Bader_charge_e": -0.98}}, {"form": "interstitial", "r²SCAN": {"nearest_site_of_the_clean_cell_A": 1.03, "guest_to_neighbours_A": {"Si": [1.68], "Mo": [2.13, 2.13]}, "guest_Voronoi_volume_A3": 10.2, "largest_move_of_the_host_A": 0.65, "guest_Bader_charge_e": -0.97, "above_the_lowest_eV": 0.08}}], "at_the_interface": [{"form": "interstitial, on the plane", "such_places_per_nm2": 1.41, "r²SCAN": {"nearest_site_of_the_clean_cell_A": 1.32, "guest_to_neighbours_A": {"Si": [1.72, 1.82], "Mo": [2.28]}, "guest_Voronoi_volume_A3": 12.0, "largest_move_of_the_host_A": 0.5, "guest_Bader_charge_e": -0.98, "segregation_energy_eV": -4.63}}, {"form": "interstitial, on the plane", "such_places_per_nm2": 1.41, "r²SCAN": {"nearest_site_of_the_clean_cell_A": 1.36, "guest_to_neighbours_A": {"Si": [1.71, 1.93], "Mo": [2.21]}, "guest_Voronoi_volume_A3": 11.5, "largest_move_of_the_host_A": 0.44, "guest_Bader_charge_e": -0.98, "segregation_energy_eV": -4.39}}, {"form": "interstitial, on the plane", "such_places_per_nm2": 1.41, "r²SCAN": {"nearest_site_of_the_clean_cell_A": 1.27, "guest_to_neighbours_A": {"Si": [1.66], "Mo": [2.13]}, "guest_Voronoi_volume_A3": 11.9, "largest_move_of_the_host_A": 0.49, "guest_Bader_charge_e": -0.95, "segregation_energy_eV": -4.12}}, {"form": "interstitial, on the plane", "such_places_per_nm2": 1.41, "r²SCAN": {"nearest_site_of_the_clean_cell_A": 1.31, "guest_to_neighbours_A": {"Si": [1.69, 1.94], "Mo": [2.2]}, "guest_Voronoi_volume_A3": 11.7, "largest_move_of_the_host_A": 0.42, "guest_Bader_charge_e": -0.98, "segregation_energy_eV": -4.01}}, {"form": "interstitial, on the plane", "such_places_per_nm2": 1.41, "r²SCAN": {"nearest_site_of_the_clean_cell_A": 1.39, "guest_to_neighbours_A": {"Si": [1.68], "Mo": [2.13]}, "guest_Voronoi_volume_A3": 11.6, "largest_move_of_the_host_A": 0.45, "guest_Bader_charge_e": -0.95, "segregation_energy_eV": -4.0}}, {"form": "interstitial, on the plane", "such_places_per_nm2": 1.41, "r²SCAN": {"nearest_site_of_the_clean_cell_A": 1.07, "guest_to_neighbours_A": {"Si": [1.72, 1.84], "Mo": [2.23]}, "guest_Voronoi_volume_A3": 11.7, "largest_move_of_the_host_A": 0.81, "guest_Bader_charge_e": -0.99, "segregation_energy_eV": -3.58}}], "lowest_form": {"segregation_energy_eV": {"r²SCAN": -4.63, "PBEsol": -4.46, "RPBE": -4.29}, "agreement": "The methods agree on the sign. In r²SCAN, PBEsol and RPBE the interface binds the guest. They span 0.34 eV, or 7% of the largest."}, "cohesion": {"method": "The cell is parted between its two materials by 13 Å of vacuum, with a dipole correction, and relaxed. The change in the work of separation is the guest's energy on the faces less that in its lowest form at the interface (Rice and Wang's measure), so a positive one strengthens it and a negative one embrittles it. This is ideal brittle parting, with no plasticity, and it matters only as far as the guest gathers there. r²SCAN relaxed 4 of the potential's forms on the faces. The two materials stay joined at the cell's second interface.", "lab_check": "This sort missed its lab check, of the sign of a guest's effect on adhesion. With the guest in the lowest form that counted on either face, r²SCAN (in some cases r²SCAN+rVV10) had the right sign in 12 of 13 cases where it lowers a measured adhesion, and in 6 of 11 where it raises one (3 of 11 before we found values on oxides' faces unsound, and stopped counting them). With the guest kept on the wire's face those were 9 of 13 and 9 of 11. Most of the measurements are loose, and a bare face can be far more reactive than a real one.", "doubts": ["Some of these results are doubtful; see the notes after them."], "with_the_guest_on_the_face_of_the_wire": {"form": "added, 2.1 Å beyond the outermost plane of the face of MoSi2", "r²SCAN": {"guest_to_neighbours_A": {"Mo": [1.92]}, "largest_move_of_the_host_A": 0.22, "guest_Bader_charge_e": -0.66, "change_in_work_function_eV": 0.63, "segregation_energy_eV": -6.19}, "change_in_work_of_separation_eV_per_guest": {"r²SCAN": -1.56, "PBEsol": -1.78, "RPBE": -1.95}, "at_this_coverage": {"r²SCAN": {"J_m2": -0.35, "percent_of_the_clean_work": -10.8}}, "agreement": "The methods agree on the sign. In r²SCAN, PBEsol and RPBE it lowers the work of this parting, which isn't the easiest. They span 0.39 eV, or 20% of the largest."}, "with_the_guest_on_the_face_of_the_other_material": {"form": "added, 1.6 Å beyond the outermost plane of the face of SiC", "r²SCAN": {"guest_to_neighbours_A": {"Si": [1.6]}, "largest_move_of_the_host_A": 0.01, "guest_Bader_charge_e": -0.89, "change_in_work_function_eV": 0.18, "segregation_energy_eV": -8.02}, "change_in_work_of_separation_eV_per_guest": {"r²SCAN": -3.39, "PBEsol": -3.53, "RPBE": -3.65}, "at_this_coverage": {"r²SCAN": {"J_m2": -0.77, "percent_of_the_clean_work": -23.4}}, "agreement": "The methods agree on the sign. In r²SCAN, PBEsol and RPBE it lowers the work of separation of the interface. They span 0.26 eV, or 7% of the largest."}, "notes_on_the_results": {"doubts": ["In r²SCAN, PBEsol and RPBE, on the faces, the cell without the guest is magnetic, and the guest can change its moments."]}}, "structure": {"about": "The lowest form at the interface, relaxed in r²SCAN, in Å, from the guest outwards. The interface is normal to z.", "cell": [[9.035, 0.0, 0.0], [4.496, 7.837, 0.0], [-0.496, 0.055, 24.047]], "atoms": "F 0.00 0.00 0.00; Si -0.01 -0.32 1.69; Si 0.04 -0.98 -1.53; Mo 0.03 1.97 -1.16; C -0.02 1.44 2.05; C -1.52 -1.22 1.98; Si 2.34 0.67 -1.33; C 1.49 -1.22 2.02; Si -2.35 0.69 -1.34; Si 1.44 2.28 1.24; Si -1.47 2.31 1.27; Si 2.94 -0.43 1.17; Mo -2.22 -1.93 -1.29; Mo 2.27 -1.93 -1.24; Si -2.99 -0.40 1.18; Si -1.54 -2.92 1.19; Si 1.56 -2.90 1.21; Si 0.01 -3.34 -1.22; Mo 1.12 0.01 -3.51; C 2.97 1.36 1.78; C -3.00 1.38 1.80; Si -1.11 1.32 -3.48; Si -1.19 -1.31 -3.58; Si -0.01 1.43 3.90; Si -2.27 3.27 -1.20; Si 2.28 3.26 -1.22; C 0.01 -3.83 1.78; Si -1.53 -1.22 3.86; Si 1.51 -1.22 3.87; Si 1.11 2.61 -3.44; Si 1.16 -2.62 -3.49; Si -4.50 -0.60 -1.27; C 1.51 0.54 4.44; C -1.52 0.53 4.45; Mo -3.39 0.01 -3.54; C 0.00 -2.10 4.44; Si 2.99 1.39 3.70; Si -3.01 1.40 3.73; C -4.53 -1.22 1.84; Si 3.40 -1.31 -3.49; Si 3.38 1.32 -3.56; Mo 4.51 2.00 -1.43; Si 4.50 2.23 1.09; C -3.00 -3.83 1.91; Si 0.01 -3.82 3.72; Mo -1.13 -3.90 -3.52; Si -3.37 -2.60 -3.43; C -0.02 3.17 4.48; Si -4.52 -2.99 1.28; Si -4.48 -3.26 -1.05; C -3.04 -2.09 4.42; C 3.02 -2.09 4.46; Si 0.02 -0.64 -5.78; Si -4.53 -1.22 3.75; Mo 0.00 1.96 -5.74; C 3.00 3.13 4.36; Si -3.01 -3.83 3.79; Si -2.27 0.66 -5.77; Si 2.25 0.65 -5.78; C 4.50 0.53 4.35; Mo 2.27 -1.96 -5.74; Mo -2.26 -1.96 -5.77; Si 1.51 0.54 6.31; Si -1.52 0.54 6.33; Si 0.00 -3.27 -5.76; Si 0.00 -2.09 6.32; C 0.01 -0.33 6.93; Si -2.24 3.28 -5.74; Si 2.26 3.28 -5.75; Si -0.03 3.16 6.36; Si 5.65 2.63 -3.52; Si -3.03 -2.09 6.30; Si 3.01 -2.09 6.34; Si -4.50 -0.65 -5.77; C -6.02 -3.81 1.95; C 1.49 2.28 6.93; C -1.53 2.26 7.00; C -3.03 -0.34 6.89; C 3.01 -0.35 6.92; Mo 4.52 1.96 -5.76; Si 3.00 3.14 6.26; C -1.52 -2.96 6.88; Mo -5.62 -3.91 -3.45; Si 4.50 0.53 6.26; C 1.49 -2.95 6.99; Si -4.51 -3.27 -5.73; C 6.00 3.13 4.40; Mo 1.13 0.00 -8.00; Si -6.02 -3.82 3.81; Si -1.11 1.31 -8.01; Si -1.13 -1.31 -8.01; Si 1.12 2.60 -8.01; Si 1.15 -2.61 -8.01; C 4.50 2.27 6.92; Mo -3.39 0.00 -8.00; Si 3.39 -1.31 -8.01; Si 3.40 1.31 -8.03; Si 0.03 -0.31 8.82; C -4.51 -2.94 7.00; Mo -1.11 -3.92 -8.00; Si -3.36 -2.60 -8.02; Si 1.50 2.30 8.80; Si 6.00 3.14 6.32; Si -3.03 -0.34 8.76; Si 3.03 -0.33 8.80; Si -1.53 2.28 8.92; Si -1.51 -2.95 8.75; C -1.50 -1.20 9.31; Si 1.50 -2.96 8.92; C 0.03 1.41 9.55; C 1.53 -1.17 9.55; C 2.98 1.40 9.37; C -3.07 1.36 9.49; Si 5.62 2.60 -8.02; Si 4.49 2.27 8.81; C -0.07 -3.83 9.48; Si 0.03 -0.65 -10.32; Mo 0.00 1.95 -10.22; Si -4.52 -2.95 8.90; Mo -5.63 -3.92 -7.97; Si -2.27 0.61 -10.26; C -4.50 -1.17 9.48; Si 2.25 0.64 -10.33; C -2.97 -3.81 9.48; Mo -2.24 -1.96 -10.22; Mo 2.27 -1.97 -10.22; Si -0.02 -3.27 -10.26; Si -2.26 3.26 -10.20; Si 2.27 3.25 -10.30; Si -4.50 -0.64 -10.30; Mo 4.51 1.95 -10.25; Si -1.58 -1.25 11.19; Mo 0.65 0.04 11.57; Si -4.50 -3.27 -10.21; Si 2.92 1.36 11.26; Si 0.58 2.64 11.49; Si -1.66 1.33 11.63; C -6.03 -3.82 9.48; Si 2.87 -1.30 11.48; Si 0.62 -2.61 11.63; Mo -3.87 0.02 11.53; Mo -1.62 -3.86 11.53; Si -3.85 -2.56 11.65; Si 5.18 2.67 11.61; Mo -6.11 -3.87 11.72"}, "run_times": ["relaxations with the learned potential PET-MAD, which propose the guest's sites, 4 runs (81 to 144 atoms): 136 to 250 s each on 16 vCPUs (AMD EPYC, Intel Xeon).", "r²SCAN relaxation, 34 runs (81 to 145 atoms): 83 to 372 s each on 8 vCPUs (AMD EPYC).", "r²SCAN single point, with a search for lower electronic states, in the DFT code, 5 runs (81 to 82 atoms): 350 to 1,269 s each on 8 vCPUs (AMD EPYC, Intel Xeon).", "PBEsol stresses of the perfect crystal, for its lattice, in the DFT code (3 atoms): 20 s on 16 vCPUs (AMD EPYC).", "PBEsol single point, with a search for lower electronic states, in the DFT code, 4 runs (81 to 82 atoms): 134 to 253 s each on 8 vCPUs (AMD EPYC).", "RPBE stresses of the perfect crystal, for its lattice, in the DFT code (3 atoms): 19 s on 16 vCPUs (AMD EPYC).", "RPBE single point, with a search for lower electronic states, in the DFT code, 4 runs (81 to 82 atoms): 151 to 245 s each on 8 vCPUs (AMD EPYC).", "r²SCAN single point, with a search for lower electronic states, in the DFT code, 6 runs (144 to 145 atoms): 302 to 1,042 s each on 16 vCPUs (AMD EPYC, Intel Xeon).", "r²SCAN single point, with a search for lower electronic states, in the DFT code (145 atoms): 49 s on one H200.", "PBEsol single point, with a search for lower electronic states, in the DFT code, 2 runs (144 to 145 atoms): 287 to 336 s each on 16 vCPUs (AMD EPYC, Intel Xeon).", "RPBE single point, with a search for lower electronic states, in the DFT code, 2 runs (144 to 145 atoms): 397 to 578 s each on 16 vCPUs (Intel Xeon).", "r²SCAN relaxation, 5 runs (144 to 145 atoms): 483 to 2,454 s each on 16 vCPUs (Intel Xeon).", "r²SCAN relaxation, 2 runs (145 to 433 atoms): 19 to 38 s each on one H100.", "r²SCAN single point, with a search for lower electronic states, in the DFT code, in which at least one calculation stopped for want of memory, 2 runs: 116 to 120 s each on 16 vCPUs (AMD EPYC, Intel Xeon).", "r²SCAN single point, with a search for lower electronic states, in the DFT code, 2 runs (144 to 145 atoms): 1,416 to 1,431 s each on 32 vCPUs (AMD EPYC 9755, Intel Xeon).", "r²SCAN single point, with a search for lower electronic states, in the DFT code, 3 runs (145 to 433 atoms): 63 to 126 s each on one H100.", "PBEsol single point, with a search for lower electronic states, in the DFT code, in which at least one calculation stopped for want of memory, 2 runs: 258 to 297 s each on 16 vCPUs (Intel Xeon).", "PBEsol single point, with a search for lower electronic states, in the DFT code, 2 runs (144 to 145 atoms): 361 to 778 s each on 32 vCPUs (Intel Xeon).", "RPBE single point, with a search for lower electronic states, in the DFT code, in which at least one calculation stopped for want of memory, 2 runs: 196 to 393 s each on 16 vCPUs (Intel Xeon).", "RPBE single point, with a search for lower electronic states, in the DFT code, 2 runs (144 to 145 atoms): 432 to 532 s each on 32 vCPUs (AMD EPYC).", "PBEsol single point, with a search for lower electronic states, in the DFT code, 3 runs (145 to 433 atoms): 28 to 62 s each on one H100.", "RPBE single point, with a search for lower electronic states, in the DFT code, 3 runs (145 to 433 atoms): 26 to 67 s each on one H100.", "rev-vdW-DF2 stresses of the perfect crystal, for its lattice, in the DFT code (3 atoms): 36 s on 16 vCPUs (Intel Xeon).", "rev-vdW-DF2 single point, with a search for lower electronic states, in the DFT code, 2 runs (81 to 82 atoms): 183 to 249 s each on 8 vCPUs (AMD EPYC, Intel Xeon).", "rev-vdW-DF2 single point, with a search for lower electronic states, in the DFT code, 2 runs (432 to 433 atoms): 29 to 45 s each on one H100."]}